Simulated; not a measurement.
{"formula": "As2TeI", "space_group": "R-3m", "property": "relaxed structure and formation energy", "method": {"name": "r²SCAN+rVV10", "program": "dft", "known_error": "On layered crystals in our tests, it missed measured formation enthalpies by 0.08 eV per atom and volumes by 1.9% on average. Its competing phases and elements may have used any of our builds. Put on one zero, their energies agreed within 0.13 meV per atom in nine of ten, but about one magnetic run in fifty ended in another state."}, "notes": ["A learned potential took the relaxation's first steps, and DFT finished it. No distortion of lower symmetry was looked for, except any that an order of spins or orbitals brings, so the crystal may be unstable against one.", "The values with spin–orbit coupling rest on a further run, with no atom moved. All the others leave it out.", "The hull is built from a list of measured and predicted phases of these elements, in the same method. Most of those were relaxed by a learned potential and then loosely by DFT, which in a few left the potential's cell as it was.", "A label such as As1 counts that element's sites, in the structure's order.", "Our list of phases has no other structure of this formula, so none was compared."], "caution": "Some of these results are doubtful; see the notes after them.", "structure": {"cell": {"a": 3.929, "c": 53.439}, "sites": [["As", "6c", 0, 0, 0.0615], ["As", "6c", 0, 0, 0.1786], ["Te", "6c", 0, 0, 0.3017], ["I", "6c", 0, 0, 0.4316]], "relaxed_in": "r²SCAN+rVV10", "before_relaxation": {"source": "a calculated one from the Alexandria database", "space_group": "R-3m", "cell": {"a": 3.97, "c": 57.367}, "sites": [["As", "6c", 0, 0, 0.0617], ["As", "6c", 0, 0, 0.1779], ["Te", "6c", 0, 0, 0.2996], ["I", "6c", 0, 0, 0.4293]]}}, "values": {"formation_energy_eV_per_atom": -0.032, "energy_above_hull_meV_per_atom": 61, "cohesive_energy_eV_per_atom": 2.55, "band_gap_eV": 0.0, "states_at_fermi_level_per_eV_per_atom": 0.02, "unenhanced_sommerfeld_coefficient_mJ_per_K2_per_mol_of_atoms": 0.05, "density_g_per_cm3": 5.64, "volume_Å3_per_atom": 29.77, "magnetic_order": "none", "formation_energy_with_spin_orbit_eV_per_atom": -0.028, "band_gap_with_spin_orbit_eV": 0.0, "states_at_fermi_level_with_spin_orbit_per_eV_per_atom": 0.02, "dimensions_of_bonding": 2, "is_polar": false, "nearest_neighbours_Å": {"As–As": 2.6, "As–Te": 2.77, "As–I": 3.0}, "neighbours": {"As1": "3 Te at 2.77 Å and 3 I at 3.00 Å", "As2": "3 As at 2.60 Å", "Te": "3 As at 2.77 Å", "I": "3 As at 3.00 Å"}, "lowest_mixture_of_other_formulas": [{"formula": "AsTeI", "space_group": "C2/m", "share_of_atoms": 0.75, "formation_energy_eV_per_atom": -0.124, "structure_is_by_analogy": true}, {"formula": "As", "share_of_atoms": 0.25}], "energy_above_that_mixture_meV_per_atom": 61}, "notes_on_the_results": {"notes": ["The states at the Fermi level are averaged over about 0.1 eV. Its bands overlap so little that this average may be what gives it most of them, so they and the Sommerfeld coefficient are only rough.", "Through its 3 I, As1 shares corners with 6 As (As–I–As 82°). That count leaves out Te.", "The strongest bonds, judged by their lengths, form layers, and the shortest contact between those is As–I at 3.77 Å.", "The formation energy is relative to grey As, trigonal Te and solid I₂.", "No moments survive from a start with parallel spins.", "It has no gap, as the valence and conduction bands overlap, by at least 0.05 eV.", "With spin–orbit coupling it has no gap, as the valence and conduction bands overlap by at least 0.03 eV. Without it there is none, as they overlap by at least 0.05 eV. The two overlaps come from different k-points, so a change in them needn't all be the coupling's.", "Its bands, in r²SCAN+rVV10, touch or overlap only slightly, and that functional can close a real gap."]}, "run_times": {"relaxation_and_ground_state": ["The learned potential PET-MAD, first guess at the structure, which DFT may not use (8 atoms): 13 s on 4 vCPUs (Intel Xeon).", "r²SCAN+rVV10 single point, 3 runs (8 atoms): from 12 s (169 k-points, light settings) to 18 s (169 k-points, spin-polarised, light settings) on 4 vCPUs (Intel Xeon), summing to 43 s.", "r²SCAN+rVV10 relaxation, 3 runs (8 atoms): from 5 s (196 k-points, 2 steps) to 11 s (400 k-points, 7 steps) on 16 vCPUs, summing to 26 s.", "r²SCAN+rVV10 single point with band energies, 2 runs (8 atoms, 200 k-points): 14 s (bands at 368 k-points) and 15 s (bands at 149 k-points) on 16 vCPUs (Intel Xeon).", "r²SCAN+rVV10 single point with band energies, 2 runs (8 atoms, 200 k-points): 22 s (bands at 26 k-points) and 22 s (bands at 19 k-points) on 4 vCPUs (Intel Xeon).", "r²SCAN+rVV10 single point with density of states (8 atoms, 100 k-points, 800-point k-mesh for the density of states): 10 s on 16 vCPUs (Intel Xeon).", "r²SCAN+rVV10+SOC single point with density of states (8 atoms, 100 k-points, 800-point k-mesh for the density of states): 50 s on 16 vCPUs (AMD EPYC).", "r²SCAN+rVV10+SOC single point with band energies (8 atoms, 100 k-points, bands at 10 k-points): 15 s on 16 vCPUs (Intel Xeon).", "Together these used 41 vCPU-minutes."]}}